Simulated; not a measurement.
{"formula": "BaMnO2Br", "space_group": "Cmcm", "property": "refractive index and optical absorption", "method": {"name": "r²SCAN+U by independent particles, moved to HSE06's gap, without excitons, local fields, phonons or spin–orbit coupling", "program": "dft", "known_error": "We have no test on magnets, and in our tests on 54 other crystals with direct gaps over 1.2 eV, it missed the refractive index measured below the gap by 3% on average."}, "notes": ["In a magnet one shift for all transitions is crude, and those within an ion's own shell, which colour many such crystals, are missing.", "The onsets share the error of HSE06's gap. In our tests on 44 magnetic insulators of 3d metals, HSE06 missed the measured gap, mostly an edge of absorption, by 0.7 eV on average, and was usually too wide.", "Coordinates of k are in the reciprocal axes of the conventional cell.", "The remaining notes are on the crystal's structure and ground state.", "In our tests on oxides, the gap in r²SCAN with a U missed measured ones by 0.5 eV on average, and was about as often too wide as too narrow.", "r²SCAN+U can choose the wrong magnetic order, or give one to a crystal that really has none."], "values": {"refractive_index_at_long_wavelengths": 1.83, "electronic_permittivity": 3.36, "refractive_index_at_589_nm": 1.87, "refractive_index_at_589_nm_by_polarisation": {"along a": 1.89, "along b": 1.77, "along c": 1.95}, "birefringence_at_long_wavelengths": 0.164, "birefringence_at_589_nm": 0.181, "abbe_number": 33, "onset_of_direct_absorption_at_1_per_μm_eV": 5.08, "onset_above_band_gap_eV": 0.34, "onset_of_direct_absorption_at_10_per_μm_eV": 5.5, "direct_absorption_at_589_nm_per_μm": 0, "efficiency_of_an_ideal_solar_cell_0.5_μm_thick_by_direct_absorption_percent": 0.0}, "structure": {"cell": {"a": 6.019, "b": 13.29, "c": 5.529}, "sites": [["Ba", "4c", 0, 0.1175, 0.25], ["Mn", "4c", 0, 0.4948, 0.25], ["O", "8e", 0.286, 0, 0], ["Br", "4c", 0, 0.7359, 0.25]], "relaxed_in": "r²SCAN+U (U = 1.7 eV on Mn)", "starting_structure": "a calculated one from the Alexandria database"}, "ground_state": {"method": "r²SCAN+U", "program": "dft", "energy_above_hull_meV_per_atom": 0, "magnetic_order": "antiferromagnetic"}, "notes_on_the_results": {"notes": ["Every transition is moved up by 1.41 eV, which makes the least direct gap 4.78 eV, as in HSE06. The band gap in HSE06 is 4.74 eV, and without phonons nothing is absorbed between the two.", "The transition across r²SCAN+U's least direct gap, at a point near k = (0.42, 0, 0.5), is weak: its Kane energy 2|p|²/m is 0.01 eV, as a mean over polarisations (0.00 along a, 0.00 along b and 0.04 along c). The first transition at that point whose mean Kane energy is 1 eV or more lies 1.08 eV higher.", "Some polarisation reaches 1 per μm at 4.89 eV, and at 5.29 eV all of them do, a spread of 0.40 eV. By axis, it is first reached at 5.07 eV along a, 5.29 eV along b and 4.89 eV along c. In between, the strongest absorption falls back to 0.94 per μm, at 5.06 eV.", "Up to 12 eV, the mean ε₂, smoothed by 0.1 eV, has peaks of 3.1 at 6.2 eV, 2.6 at 6.8 eV, 5.6 at 9.1 eV and 4.4 at 9.9 eV."]}, "run_times": {"this_property": ["HSE06 single point with band energies (10 atoms, 36 k-points, bands at 5 k-points, spin-polarised): 34 s on 16 vCPUs (Intel Xeon).", "r²SCAN+U single point with independent-particle optics (10 atoms, 200 k-points, 100-point k-mesh for the optics, 106 bands, k·p interpolation between the k-points, spin-polarised): 4.0 min on 4 vCPUs (Intel Xeon).", "r²SCAN+U single point with independent-particle optics (10 atoms, 200 k-points, 1 k-point for the optics, 40 empty bands, spin-polarised): 3.1 min on 4 vCPUs (Intel Xeon).", "Together these used 37 vCPU-minutes."]}}